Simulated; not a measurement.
{"formula": "Sc(NO3)3·5H2O", "space_group": "P-1", "property": "refractive index and optical absorption", "method": {"name": "r²SCAN+rVV10 by independent particles, moved to HSE06's gap, without excitons, local fields, phonons or spin–orbit coupling", "program": "dft", "known_error": "In our tests on three crystals of molecules or rare-gas atoms the refractive index was 6 to 9% too high, partly because their relaxed cells are denser than the measured ones."}, "notes": ["Local fields, which are strong in a molecule or a molecular ion, would lower the index most along its bonds, and can halve the birefringence.", "The nitrate ion also absorbs light near 4.1 eV, by an excitation within the ion, which a band gap leaves out (in water at 303 nm: Holliman et al., 2017, Sci. Rep. 7, 11105).", "The onsets rest on HSE06's gap, which is too narrow in such crystals, and leave out excitons, which lower a real edge and so take back much of that error, or reverse it. In our two tests, that gap lay 0.3 and 0.4 eV above the measured edge of absorption.", "Coordinates of k are in the reciprocal axes of the conventional cell.", "The remaining notes are on the crystal's structure and ground state.", "In a crystal of molecules, the gap in r²SCAN+rVV10 was typically 35 to 45% narrower than by G₀W₀ in our tests."], "values": {"refractive_index_at_long_wavelengths": 1.59, "electronic_permittivity": 2.51, "refractive_index_at_589_nm": 1.6, "refractive_index_at_589_nm_by_polarisation": {"at 33° from b": 1.52, "at 49° from a": 1.59, "at 49° from c": 1.7}, "birefringence_at_long_wavelengths": 0.17, "birefringence_at_589_nm": 0.179, "abbe_number": 44, "onset_of_direct_absorption_at_1_per_μm_eV": 5.49, "onset_above_band_gap_eV": 0.13, "onset_of_direct_absorption_at_10_per_μm_eV": 6.64, "direct_absorption_at_589_nm_per_μm": 0, "efficiency_of_an_ideal_solar_cell_0.5_μm_thick_by_direct_absorption_percent": 0.0}, "structure": {"cell": {"a": 7.963, "b": 8.459, "c": 9.187, "alpha": 85.54, "beta": 70.12, "gamma": 66.71}, "sites": [["Sc", "2i", 0.1735, 0.1996, 0.2237], ["N", "2i", 0.1671, 0.0539, 0.9747], ["N", "2i", 0.3965, 0.9241, 0.3414], ["N", "2i", 0.4716, 0.4966, 0.7743], ["H", "2i", -0.0091, 0.5706, 0.2393], ["H", "2i", 0.06, 0.157, 0.7434], ["H", "2i", 0.1111, 0.5157, 0.8342], ["H", "2i", 0.1213, 0.7119, 0.2973], ["H", "2i", 0.1388, 0.8657, 0.5616], ["H", "2i", 0.149, 0.2947, 0.5116], ["H", "2i", 0.2366, 0.7191, 0.6587], ["H", "2i", 0.3148, 0.3514, 0.3915], ["H", "2i", 0.3564, 0.3715, 0.0033], ["H", "2i", 0.5276, 0.2033, 0.0228], ["O", "2i", 0.0015, 0.4618, 0.1969], ["O", "2i", 0.0169, 0.2555, 0.683], ["O", "2i", 0.093, 0.2141, 0.0035], ["O", "2i", 0.1115, 0.791, 0.6452], ["O", "2i", 0.1692, 0.9846, 0.8625], ["O", "2i", 0.2097, 0.9832, 0.3946], ["O", "2i", 0.2048, 0.3204, 0.4034], ["O", "2i", 0.2421, 0.9657, 0.0734], ["O", "2i", 0.3096, 0.5157, 0.8757], ["O", "2i", 0.3784, 0.6166, 0.2126], ["O", "2i", 0.3913, 0.2782, 0.0735], ["O", "2i", 0.4647, -0.0017, 0.2258], ["O", "2i", 0.4758, 0.5937, 0.6642], ["O", "2i", 0.496, 0.8082, 0.3996]], "relaxed_in": "r²SCAN+rVV10", "starting_structure": "a measured one from the Crystallography Open Database"}, "ground_state": {"method": "r²SCAN+rVV10", "program": "dft", "energy_above_hull_meV_per_atom": 0, "magnetic_order": "none"}, "notes_on_the_results": {"notes": ["Every transition is moved up by 1.52 eV, which makes the least direct gap 5.37 eV, as in HSE06. That is also its band gap, to within 0.02 eV.", "The transition across r²SCAN+rVV10's least direct gap, at a point near k = (−0.25, 0.29, 0.29), is forbidden or nearly so: its Kane energy 2|p|²/m is under 0.01 eV. The first transition at that point whose mean Kane energy is 1 eV or more lies 1.59 eV higher.", "Some polarisation reaches 1 per μm at 5.37 eV, and each has done so by 6.25 eV. But they don't all reach it at once until 6.45 eV.", "Up to 12 eV, the mean ε₂, smoothed by 0.1 eV, has peaks of 5.4 at 7.1 eV, 2.6 at 7.8 eV and 0.98 at 10.1 eV.", "The remaining notes are on the crystal's structure and ground state.", "Its volume ends 6% smaller than in the measured structure from which it began. The calculation leaves out thermal and zero-point expansion."]}, "run_times": {"this_property": ["HSE06 single point with band energies (56 atoms, 12 k-points, bands at 8 k-points): 47 s on 16 vCPUs (Intel Xeon).", "r²SCAN+rVV10 single point with independent-particle optics (56 atoms, 36 k-points, 262 bands, k·p interpolation between the k-points): 96 s on 16 vCPUs (Intel Xeon).", "r²SCAN+rVV10 single point with independent-particle optics (56 atoms, 36 k-points, 1 k-point for the optics, 94 empty bands): 28 s on 16 vCPUs (AMD EPYC).", "Together these used 46 vCPU-minutes."]}}